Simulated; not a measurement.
{"formula": "LiBaSbS3", "space_group": "Pbam", "property": "Bader charges", "method": {"name": "r²SCAN+rVV10, with Bader's analysis of the density", "program": "our DFT code", "known_error": "In our tests on over 100 crystals, our DFT code's and VASP's mean charges of an element differed by 0.01 e in the median, and by about 0.3 e at most, in perchlorates, where our DFT code's match a calculation with all the electrons."}, "notes": ["Sites are numbered by element in the order of the structure's list, and are given only where an element's atoms differ by 0.05 e or more.", "A Bader charge is not an oxidation state: in a salt it's usually smaller, and in an alloy it also counts how the atoms share the space.", "Our own script averages the atoms' charges, and gives any maximum of the density on a bond between two like atoms of a non-metal or metalloid to those atoms.", "The values leave out spin–orbit coupling.", "The remaining notes are on the crystal's structure and ground state.", "The gap in r²SCAN+rVV10 is typically 20 to 30% too narrow, by our tests."], "values": {"mean_charges_e": {"Li": 0.88, "Ba": 1.51, "Sb": 1.15, "S": -1.18}, "charges_of_unlike_sites_e": {"S1": -1.23, "S2": -1.22, "S3": -1.15, "S4": -1.16}, "mean_basin_volumes_Å3": {"Li": 3.6, "Ba": 26.6, "Sb": 28.6, "S": 32.5}}, "structure": {"cell": {"a": 11.675, "b": 12.204, "c": 8.768}, "sites": [["Li", "8i", 0.2347, 0.1873, 0.245], ["Ba", "4g", 0.0057, 0.3331, 0], ["Ba", "4h", 0.1736, 0.9796, 0.5], ["Sb", "4g", 0.1995, 0.9655, 0], ["Sb", "4h", 0.0016, 0.2873, 0.5], ["S", "4g", 0.236, 0.7683, 0], ["S", "4h", 0.2084, 0.7254, 0.5], ["S", "8i", 0.0259, 0.1568, 0.2906], ["S", "8i", 0.1656, 0.5066, 0.205]], "relaxed_in": "r²SCAN+rVV10", "starting_structure": "a measured one from the Crystallography Open Database"}, "ground_state": {"method": "r²SCAN+rVV10", "program": "our DFT code", "energy_above_hull_meV_per_atom": 0, "magnetic_order": "none"}, "run_times": {"this_property": ["Our DFT code, r²SCAN+rVV10 single point with Bader charges (48 atoms, 54 k-points): 48 s on 16 vCPUs (AMD EPYC)."]}}